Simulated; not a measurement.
{"formula": "Pr2Ni2Sn", "space_group": "Immm", "property": "optical response and colour of a metal", "method": {"name": "r²SCAN", "program": "our DFT code", "known_error": "In our tests on 21 metals, its reflectance near 633 nm missed the measured one by 4 percentage points in the median, but by 19 to 28 in copper, TiN and AuAl₂, and in an earlier test by 38 in VN."}, "notes": ["The spectrum is that of independent particles, without local fields or spin–orbit coupling. The free electrons' damping isn't calculated, but taken as 0.1 eV. The transitions between bands are smeared by 0.1 eV, and their lifetimes, which would smooth peaks and dips, are left out.", "A reflectance is a flat surface's at normal incidence, and the colour is that of its mirror reflection in daylight. They and ε are means over polarisations. The film is free-standing and has that mean ε, and the sunlight is AM1.5G. The sphere is far smaller than the wavelength, and a value for a range is a mean over photon energy.", "The 4f electrons of Pr are held in the core, so every transition from or to them is missing.", "The lowest plasmon is taken as the first energy at which ε₁ rises through zero with an ε₂ under 2, or under 5 if that zero is sharp. The strongest peak of energy loss can lie far higher. Over 8 eV ε₁ often grazes zero, so the plasmon can be many eV wide, and another zero could have counted. Its energy hasn't been tested against measurement.", "The remaining notes are on the crystal's structure and ground state.", "Pr is calculated as trivalent, with its 4f electrons held in the core, so their moment and levels are left out. Its PAW file is pslibrary's, regenerated with an added f projector that was set by agreement with VASP.", "The ground state's values with spin–orbit coupling are our DFT code's without it, plus the changes that VASP finds in r²SCAN, since our DFT code can't add it with our PAW files that hold 4f electrons in the core."], "values": {"unscreened_plasma_energy_of_free_electrons_eV": 3.22, "least_unscreened_plasma_energy_over_polarisations_eV": 2.97, "polarisation_of_plasmon_and_onset": "along a", "lowest_plasmon_eV": 13.21, "interband_onset_eV": null, "reflectance_percent": {"450 nm": 48, "550 nm": 56, "633 nm": 57, "650 nm": 57}, "permittivity_at_633_nm": {"ε1": -0.85, "ε2": 22}, "interband_ε2": {"0.5 eV": 51, "0.75 eV": 40, "1 eV": 33, "1.25 eV": 28, "1.5 eV": 26, "2 eV": 22, "3 eV": 12, "5 eV": 7.8}, "plasmonic_quality_−ε1/ε2_at_633_nm": 0.04, "colour_CIELAB": {"L*": 79, "a*": -2, "b*": 6, "C*": 7}, "sunlight_absorbed_by_an_opaque_piece_percent": 43, "daylight_through_a_10_nm_film_percent": 23, "width_of_hyperbolic_range_eV": 0.0, "absorption_of_a_small_sphere_in_water_um2_per_um3": {"400 to 700 nm": 16, "700 to 1350 nm": 4.9}, "mean_interband_ε2_from_800_to_2500_nm": 35}, "structure": {"cell": {"a": 4.351, "b": 5.735, "c": 8.731}, "sites": [["Pr", "4i", 0, 0, 0.2983], ["Ni", "4g", 0, 0.2895, 0], ["Sn", "2b", 0, 0.5, 0.5]], "relaxed_in": "r²SCAN", "starting_structure": "a calculated one from the Materials Project"}, "ground_state": {"method": "r²SCAN", "program": "our DFT code", "energy_above_hull_meV_per_atom": 48, "magnetic_order_without_4f_moments": "none"}, "notes_on_the_results": {"notes": ["The free electrons' plasma energy is 3.22 eV (3.6 along a, 3.0 along b and 3.0 along c). The plasmon is given for light polarised along a, where the crystal conducts best. That polarisation's ε₁ first rises through zero at 1.41 eV, but with an ε₂ of 25 that is too damped to count as a plasmon. The lowest zero that is sharp, or has little loss, is the plasmon at 13.21 eV.", "For light polarised along a, the ε₂ of the transitions between bands is already over 1 at 0.3 eV, the lowest energy that is looked at, so no onset is given. A clear window, in which it stays under 1 just above the plasmon, is looked for only where the plasmon lies under 5 eV.", "At 633 nm, by axis, ε is −6.0 + 19i along a, 2.7 + 28i along b and 0.70 + 19i along c. Depending on the polarisation, it reflects 60% along a, 58% along b and 52% along c, a contrast of 8 points.", "The absorption of a small sphere of it in water has no strong, clear peak between 0.5 and 5 eV, but rises to 64 μm² per μm³ by 5 eV. The sphere's plasmon needs ε₁ near −3.5 and a small ε₂.", "From 2.57 eV to 4.00 eV, ε₁ is negative for one polarisation and positive for another, and that is the widest of several such stretches. But to count as hyperbolic it has to be larger in size than ε₂ in both, and no such range is 0.05 eV wide. Within that stretch it comes nearest at 2.92 eV, where ε is 3.5 + 12i along a, −4.5 + 13i along b and 0.14 + 11i along c."]}, "run_times": {"this_property": ["Our DFT code, r²SCAN single point with independent-particle optics (5 atoms, 576 k-points, 52 empty bands): 7.3 min on 4 vCPUs (AMD EPYC)."]}}